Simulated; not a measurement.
{"material": "amorphous SiO₂/largely crystalline HfO₂ with an oxide layer of Pa, at 3.6×10¹⁴ cations/cm²", "family": "thinner and thicker dipole layers between amorphous silica and largely crystalline hafnia", "design": {"dopant": "Pa", "codopant": null, "share": 50, "cations": 4}, "added_cations_1e14_per_cm2": {"Pa": 3.63}, "method": "Learned potentials made this structure. NEP89 quenched the two films, and PET-MAD relaxed them, and then, with every mass set to 25 u, melted the middle of the stack at 5000 K, held it at 3200 K for 4.5 ps, cooled it to 1400 K in 9 ps and then to 100 K, and relaxed it. r²SCAN at 500 eV (PAW, Γ point, dipole correction) then relaxed it for up to 12 steps, towards 0.12 eV/Å. Atoms tagged 0 stayed where the potentials put them, and those tagged 2 moved as one body. The undoped stacks' and crystalline oxides' values were calculated beforehand in the DFT code, with the same PAW files. A threshold shift is the vacuum step of a blank, which is the same stack with a layer of HfO₂, less this stack's. The blank's layer has as many cations as this one. What HSE06 adds to the blank is taken from a blank with eight. No cell was tested for whether bonds still join the silica to the hafnia.", "check_against_measurements": "At this dose the method failed its check. With La, Al and Y, mean shifts from the blank were 0.165 V off, where predicting no shift gives 0.166, though the three came out in the measured order. From the stack with no layer, which wasn't the check's zero, they were 0.05 V off. The measured values were interpolated or scaled from other doses, and the other elements and quantities are unchecked at this one. No measured shift was compared for Pa.", "limits": "There is no silicon channel, gate metal or fixed charge, and the layer was put at the interface by hand. The potentials have no explicit long-range electrostatics. PET-MAD's energies favour large dipoles more than r²SCAN's do, so it probably exaggerates differences between layers. The slab's free faces can set its gap. The melt's height is fixed by an assumed volume for each oxide, which the added thickness mostly repeats.", "note": "This is one small glass. Its step scatters from glass to glass by 0.6 to 1.2 V, depending on the layer, so only the mean of many is a prediction. A state's shares are as the DFT code divides it among the atoms, and another division would give other shares.", "zero_of_the_shifts": "The blank only adds HfO₂ to HfO₂, which should shift nothing, yet its vacuum step lies 0.21 ± 0.05 V from that of the stack with no layer, for an unknown cause. So the zero of these shifts is unsure by about that much, and those from the blank were mostly more negative than the measured ones.", "threshold_shift_of_all_cells_V": {"mean": -0.233, "standard_error": 0.067, "cells": 126, "mean_from_the_stack_with_no_layer": -0.027}, "r2SCAN": {"vacuum_step_hafnia_less_silica_eV": -1.527, "slab_gap_eV": 3.256, "highest_filled_state_shares": {"O": 0.88, "Si": 0.01, "Hf": 0.02, "Pa": 0.09}, "lowest_empty_state_shares": {"O": 0.09, "Si": 0.0, "Hf": 0.01, "Pa": 0.9}, "threshold_shift_V": 0.276, "largest_force_left_eV_per_angstrom": 1.485, "dopants": {"Pa": {"effective_coordination_number": 4.35, "oxygen_bond_angstrom": 2.116, "share_of_its_oxygens_on_Si": 0.35, "share_of_its_oxygens_on_Hf": 0.47}}, "Si_O_Si_bridges": 43, "oxygens_on_one_Si": 11, "O_O_bonds": 0}, "structure_from_the_learned_potentials": {"cell_angstrom": [10.5, 10.5, 28.0], "elements": "O O Si O O O O O O Si Si Si Si O O Si O Si O O O Si Si O O Si O O Si O O O O Si O Si Si O O Si O O O O O O O O Si O O O Si O O O O Si Si Si Si O Si Si O O O O O Si O O Hf O O Hf O Hf Hf O O O Hf Hf O O Hf O Hf O Hf O O O Hf O Hf O O O O O Hf O O O O O O O O O O O O O O O O Hf O O Hf Hf O O O Hf O O Hf Hf O O O Hf O O Hf Hf O Hf Hf Hf O O Pa O Pa O O Pa O O O Pa O O", "tags": "11001001010010001110111011101010100111100110100101100101011000010011101021212121212121112222221211111221222211121111211111121122221122221221212211111111111111", "positions_angstrom": [[9.904, 2.348, 12.525], [10.466, 8.334, 19.229], [0.344, 5.976, 6.233], [9.718, 9.804, 5.421], [6.111, 4.802, 10.536], [4.152, 6.838, 7.92], [7.251, 0.693, 5.306], [8.484, 4.115, 11.287], [0.529, 8.757, 7.54], [4.437, 8.865, 11.575], [0.458, 9.596, 8.912], [3.5, 6.407, 6.492], [4.927, 7.654, 14.231], [6.832, 5.11, 6.783], [0.654, 3.058, 7.964], [5.507, 4.121, 6.651], [6.901, 10.441, 9.748], [9.128, 8.322, 11.148], [7.942, 5.705, 9.096], [6.113, 8.684, 7.925], [1.528, 2.491, 10.26], [5.085, 3.679, 9.846], [7.669, 5.35, 10.623], [4.323, 5.068, 6.036], [0.1, 7.505, 14.494], [0.765, 1.634, 13.064], [5.461, 2.153, 10.304], [5.189, 3.599, 8.159], [0.398, 2.092, 9.226], [5.562, 2.706, 5.779], [6.132, 6.633, 14.741], [8.28, 10.356, 7.509], [5.312, 10.318, 11.757], [6.818, 10.139, 8.192], [4.544, 0.043, 5.389], [2.172, 3.61, 11.251], [6.243, 0.873, 10.876], [0.93, 0.205, 12.305], [9.567, 9.029, 9.721], [5.759, 1.071, 5.942], [3.595, 9.379, 7.54], [4.471, 8.513, 9.976], [3.573, 1.77, 15.356], [9.48, 6.137, 7.162], [3.625, 3.951, 10.547], [8.721, 3.647, 7.513], [3.735, 7.748, 5.53], [1.605, 9.353, 10.012], [0.486, 8.895, 5.906], [9.434, 2.108, 9.938], [8.506, 6.716, 11.232], [1.92, 6.02, 6.71], [4.563, 8.34, 8.344], [7.528, 1.487, 11.716], [1.916, 9.595, 5.461], [2.344, 4.902, 16.804], [0.292, 7.362, 5.336], [1.403, 9.315, 11.628], [0.018, 7.111, 18.135], [8.717, 0.44, 6.037], [3.476, 9.358, 5.911], [0.119, 4.393, 5.754], [10.071, 3.192, 6.748], [8.79, 2.506, 11.382], [9.642, 1.796, 6.036], [0.574, 0.648, 8.536], [2.902, 9.026, 12.12], [1.28, 4.885, 11.624], [2.1, 2.625, 12.636], [8.234, 5.179, 7.65], [4.954, 7.661, 12.541], [5.866, 0.78, 7.539], [6.906, 5.873, 21.168], [5.182, 5.462, 16.9], [5.157, 6.987, 20.877], [9.912, 8.946, 15.589], [6.904, 4.5, 22.64], [5.318, 4.307, 18.565], [1.658, 3.21, 22.268], [7.04, 8.263, 18.522], [3.408, 4.5, 22.639], [5.268, 0.222, 17.222], [8.657, 8.46, 22.264], [7.016, 7.035, 16.757], [1.66, 9.715, 20.681], [7.852, 5.146, 16.664], [7.031, 1.466, 17.297], [1.789, 2.321, 17.188], [3.406, 5.873, 21.165], [3.406, 9.75, 22.64], [10.407, 0.627, 21.164], [10.407, 4.503, 22.641], [3.407, 2.06, 22.694], [6.907, 7.309, 22.693], [1.683, 9.414, 18.567], [1.658, 4.464, 20.684], [3.451, 6.738, 17.038], [0.173, 8.192, 11.846], [3.37, 8.303, 18.541], [10.441, 3.195, 18.62], [9.374, 10.292, 14.279], [8.655, 4.465, 20.685], [8.657, 3.209, 22.267], [10.371, 5.684, 18.855], [10.407, 2.061, 22.692], [3.406, 7.309, 22.69], [5.157, 1.738, 20.877], [10.407, 7.312, 22.692], [7.035, 0.277, 19.048], [6.994, 3.006, 18.81], [1.376, 7.447, 17.35], [8.655, 9.714, 20.68], [0.818, 1.77, 14.66], [10.439, 0.434, 19.051], [0.835, 10.052, 16.802], [3.224, 0.311, 18.905], [8.656, 6.989, 20.876], [3.444, 5.599, 19.006], [8.754, 0.048, 17.057], [8.556, 4.194, 18.41], [7.872, 8.476, 15.451], [8.71, 2.62, 16.95], [10.391, 1.512, 17.323], [6.906, 0.624, 21.167], [5.435, 2.852, 16.934], [6.934, 1.133, 15.249], [10.406, 9.753, 22.633], [1.658, 8.46, 22.264], [5.156, 9.711, 20.683], [1.658, 1.741, 20.877], [8.66, 9.4, 18.686], [3.788, 1.604, 17.335], [5.158, 4.462, 20.682], [6.908, 2.059, 22.693], [6.907, 9.75, 22.639], [5.157, 8.457, 22.266], [8.589, 5.369, 13.883], [8.656, 1.74, 20.876], [3.406, 0.624, 21.168], [1.871, 4.03, 18.544], [1.656, 6.989, 20.875], [5.202, 9.257, 18.54], [10.406, 5.875, 21.168], [5.158, 3.208, 22.266], [9.218, 7.612, 17.274], [5.196, 7.922, 17.002], [2.425, 3.419, 14.961], [3.632, 3.038, 18.792], [6.243, 4.332, 14.955], [6.94, 5.59, 19.041], [4.188, 4.391, 14.371], [7.299, 10.096, 13.968], [3.575, 7.227, 15.028], [6.662, 3.375, 13.444], [5.422, 9.201, 14.438], [10.27, 5.861, 13.151], [8.102, 9.094, 12.091], [0.87, 4.699, 14.49]]}, "structure_after_r2SCAN": {"cell_angstrom": [10.5, 10.5, 28.0], "elements": "O O Si O O O O O O Si Si Si Si O O Si O Si O O O Si Si O O Si O O Si O O O O Si O Si Si O O Si O O O O O O O O Si O O O Si O O O O Si Si Si Si O Si Si O O O O O Si O O Hf O O Hf O Hf Hf O O O Hf Hf O O Hf O Hf O Hf O O O Hf O Hf O O O O O Hf O O O O O O O O O O O O O O O O Hf O O Hf Hf O O O Hf O O Hf Hf O O O Hf O O Hf Hf O Hf Hf Hf O O Pa O Pa O O Pa O O O Pa O O", "tags": "11001001010010001110111011101010100111100110100101100101011000010011101021212121212121112222221211111221222211121111211111121122221122221221212211111111111111", "positions_angstrom": [[10.202, 2.423, 12.687], [11.773, 8.432, 18.966], [0.344, 5.976, 6.233], [9.718, 9.804, 5.421], [6.381, 4.754, 10.556], [4.152, 6.838, 7.92], [7.251, 0.693, 5.306], [8.928, 4.184, 10.946], [0.529, 8.757, 7.54], [4.63, 8.928, 11.512], [0.458, 9.596, 8.912], [3.5, 6.407, 6.492], [5.815, 7.58, 13.894], [6.832, 5.11, 6.783], [0.654, 3.058, 7.964], [5.507, 4.121, 6.651], [7.022, 10.366, 9.749], [9.363, 8.252, 11.154], [7.943, 5.886, 9.034], [6.113, 8.684, 7.925], [1.818, 2.418, 10.075], [5.363, 3.654, 9.83], [7.931, 5.38, 10.554], [4.323, 5.068, 6.036], [1.09, 7.504, 14.331], [1.112, 1.673, 13.056], [5.85, 2.173, 10.298], [5.189, 3.599, 8.159], [0.463, 2.08, 9.26], [5.562, 2.706, 5.779], [7.035, 6.487, 14.059], [8.28, 10.356, 7.509], [5.41, 10.382, 11.702], [6.818, 10.139, 8.192], [4.544, 0.043, 5.389], [2.446, 3.508, 11.065], [6.495, 0.834, 10.913], [1.301, 0.338, 12.136], [9.656, 8.964, 9.723], [5.759, 1.071, 5.942], [3.595, 9.379, 7.54], [4.504, 8.553, 9.942], [4.678, 1.769, 14.946], [9.48, 6.137, 7.162], [3.928, 3.892, 10.551], [8.721, 3.647, 7.513], [3.735, 7.748, 5.53], [1.71, 9.36, 9.927], [0.486, 8.895, 5.906], [9.67, 2.0, 10.235], [8.765, 6.704, 11.222], [1.92, 6.02, 6.71], [4.563, 8.34, 8.344], [7.809, 1.294, 11.79], [1.916, 9.595, 5.461], [3.66, 4.87, 16.478], [0.292, 7.362, 5.336], [1.64, 9.379, 11.539], [1.276, 7.209, 17.882], [8.717, 0.44, 6.037], [3.476, 9.358, 5.911], [0.119, 4.393, 5.754], [10.071, 3.192, 6.748], [8.924, 2.617, 11.641], [9.642, 1.796, 6.036], [0.574, 0.648, 8.536], [3.098, 8.997, 12.094], [1.574, 4.842, 11.315], [2.453, 2.647, 12.508], [8.234, 5.179, 7.65], [5.325, 7.709, 12.3], [5.866, 0.78, 7.539], [8.249, 5.99, 20.832], [6.553, 5.546, 16.582], [6.5, 7.103, 20.541], [10.918, 9.023, 15.348], [8.248, 4.617, 22.304], [6.596, 4.348, 18.231], [3.001, 3.326, 21.932], [8.262, 8.426, 18.367], [4.751, 4.617, 22.302], [6.603, 0.278, 16.843], [10.0, 8.576, 21.928], [8.227, 7.006, 16.861], [3.002, 9.831, 20.345], [9.245, 5.263, 16.421], [8.32, 1.628, 17.014], [3.092, 2.347, 16.829], [4.749, 5.99, 20.829], [4.749, 9.867, 22.304], [11.75, 0.743, 20.828], [11.75, 4.619, 22.304], [4.75, 2.176, 22.358], [8.25, 7.426, 22.356], [2.923, 9.517, 18.222], [3.001, 4.581, 20.348], [4.68, 6.767, 16.829], [0.444, 8.194, 11.812], [4.589, 8.355, 18.295], [11.78, 3.288, 18.223], [10.278, 10.27, 14.001], [9.998, 4.581, 20.349], [10.0, 3.326, 21.931], [11.615, 5.78, 18.576], [11.75, 2.178, 22.356], [4.749, 7.426, 22.354], [6.5, 1.854, 20.541], [11.75, 7.429, 22.356], [8.376, 0.447, 18.735], [8.283, 3.173, 18.501], [2.63, 7.462, 17.08], [9.998, 9.831, 20.344], [1.523, 1.817, 14.643], [11.766, 0.516, 18.682], [1.995, 10.026, 16.442], [4.588, 0.348, 18.501], [9.999, 7.105, 20.54], [4.772, 5.622, 18.676], [9.981, 0.139, 16.702], [9.923, 4.291, 18.064], [8.877, 8.487, 15.353], [9.994, 2.718, 16.662], [11.663, 1.586, 16.872], [8.249, 0.74, 20.831], [6.687, 2.945, 16.592], [8.134, 1.424, 14.988], [11.749, 9.869, 22.297], [3.001, 8.576, 21.928], [6.499, 9.828, 20.347], [3.001, 1.858, 20.541], [9.936, 9.538, 18.385], [5.102, 1.654, 16.908], [6.501, 4.579, 20.346], [8.251, 2.176, 22.357], [8.25, 9.867, 22.303], [6.5, 8.574, 21.93], [9.521, 5.209, 13.802], [10.0, 1.857, 20.54], [4.749, 0.74, 20.832], [3.202, 4.025, 18.233], [2.999, 7.106, 20.539], [6.382, 9.368, 18.232], [11.749, 5.991, 20.832], [6.501, 3.325, 21.93], [10.443, 7.745, 17.088], [6.415, 7.953, 16.764], [3.559, 3.442, 14.602], [4.953, 3.04, 18.467], [7.519, 4.418, 14.529], [8.221, 5.81, 18.644], [5.41, 4.234, 14.062], [8.131, 10.182, 13.973], [4.586, 7.196, 14.87], [8.01, 3.311, 13.013], [6.349, 9.102, 14.199], [11.145, 5.907, 13.044], [8.43, 9.091, 12.13], [2.122, 4.879, 14.136]]}, "run_times": ["melt and quench of 2 cells with the learned potential PET-MAD, 64 runs (158 atoms): 2,570 to 5,644 s each on 4 vCPUs (AMD EPYC, Intel Xeon).", "r²SCAN relaxation, 128 runs (158 atoms): 248 to 4,506 s each on 16 vCPUs (AMD EPYC, Intel Xeon).", "HSE06 single point, 4 runs (158 atoms): 393 to 903 s each on 16 vCPUs (AMD EPYC, Intel Xeon)."]}